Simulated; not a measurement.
{"formula": "Na3IrBr6", "space_group": "P2_1/c", "property": "relaxed structure and formation energy", "method": {"name": "r²SCAN+rVV10", "program": "dft"}, "notes": ["A learned potential took the relaxation's first steps, and DFT finished it. No distortion of lower symmetry was looked for, except any that an order of spins or orbitals brings, so the crystal may be unstable against one.", "The values with spin–orbit coupling rest on a further run, with no atom moved. All the others leave it out.", "The hull is built from a list of measured and predicted phases of these elements, in the same method. Most of those were relaxed by a learned potential and then loosely by DFT, which in a few left the potential's cell as it was.", "In our tests the cohesive energies of 22 transition metals missed by 0.4 eV per atom on average, and a compound carries its elements' errors in proportion.", "A label such as Na1 counts that element's sites, in the structure's order.", "The formation energy is relative to bcc Na, fcc Ir and solid Br₂.", "Our list of phases has no other structure of this formula, so none was compared.", "In our tests on compounds of Rh, Ir, Pd, Pt or Au with oxygen or a halogen, the gap in r²SCAN+rVV10 was typically 30 to 50% narrower than HSE06's, which may itself be too wide."], "structure": {"cell": {"a": 6.863, "b": 7.374, "c": 12.195, "beta": 123.77}, "sites": [["Na", "2a", 0, 0, 0], ["Na", "4e", 0.2099, 0.0986, 0.7478], ["Ir", "2d", 0.5, 0, 0.5], ["Br", "4e", 0.1364, 0.1701, 0.4355], ["Br", "4e", 0.277, 0.7078, 0.4334], ["Br", "4e", 0.4086, 0.0414, 0.2719]], "relaxed_in": "r²SCAN+rVV10", "before_relaxation": {"source": "a calculated one from the Alexandria database", "space_group": "P2_1/c", "cell": {"a": 7.084, "b": 7.489, "c": 12.569, "beta": 124.16}, "sites": [["Na", "2a", 0, 0, 0], ["Na", "4e", 0.2112, 0.0921, 0.7455], ["Ir", "2d", 0.5, 0, 0.5], ["Br", "4e", 0.146, 0.1729, 0.4353], ["Br", "4e", 0.2711, 0.7144, 0.4305], ["Br", "4e", 0.4108, 0.0445, 0.2768]]}}, "values": {"formation_energy_eV_per_atom": -1.177, "energy_above_hull_meV_per_atom": 58, "cohesive_energy_eV_per_atom": 3.17, "band_gap_eV": 2.04, "gap_is_direct": false, "least_direct_gap_eV": 2.06, "density_g_per_cm3": 4.79, "volume_Å3_per_atom": 25.65, "magnetic_order": "none", "formation_energy_with_spin_orbit_eV_per_atom": -1.175, "band_gap_with_spin_orbit_eV": 1.95, "least_direct_gap_with_spin_orbit_eV": 1.96, "dimensions_of_bonding": 3, "is_polar": false, "nearest_neighbours_Å": {"Ir–Br": 2.5, "Na–Br": 2.87}, "neighbours": {"Na1": "6 Br (2 at 2.87, 2 at 2.89 and 2 at 2.93 Å) [NaBr₆ octahedron]", "Na2": "8 Br (6 at 2.92 to 3.14 and 2 at 3.59 to 3.60 Å) [1 more Br at 4.24 Å]", "Ir": "6 Br (4 at 2.50 and 2 at 2.51 Å) [IrBr₆ octahedron]", "Br1": "1 Ir at 2.50 Å and 4 Na (3 at 2.87 to 3.11 and 1 at 3.59 Å)", "Br2": "1 Ir at 2.50 Å and 4 Na (3 at 2.89 to 3.14 and 1 at 3.60 Å)", "Br3": "1 Ir at 2.51 Å and 3 Na (1 at 2.92, 1 at 2.93 and 1 at 2.95 Å)"}, "shortest_distances_of_other_pairs_Å": {"Na–Na": 3.89, "Na–Ir": 3.92}, "lowest_mixture_of_other_formulas": [{"formula": "NaBr", "space_group": "Fm-3m", "share_of_atoms": 0.6, "formation_energy_eV_per_atom": -1.8, "structure_is_from": "the Materials Project"}, {"formula": "IrBr3", "space_group": "C2/m", "share_of_atoms": 0.4, "formation_energy_eV_per_atom": -0.386, "structure_is_from": "the Materials Project"}], "energy_above_that_mixture_meV_per_atom": 58}, "notes_on_the_results": {"notes": ["Through its 6 Br, Na1 shares faces with 2 Na, edges with 4 Na, and corners with 2 Na (Na–Br–Na 122°) and 6 Ir. Through its 8 Br, Na2 shares faces with 1 Na and 1 Ir, edges with 6 Na and 2 Ir, and corners with 7 Na and 1 Ir. Through its 6 Br, Ir shares faces with 2 Na, edges with 4 Na, and corners with 8 Na.", "No moments survive from a start with parallel spins.", "The band gap is indirect, from Γ to the zone-boundary point k = (0.5, 0.5, −0.5). The least direct gap lies at Γ. Here k is in the reciprocal axes of the conventional cell."], "on_the_method": {"known_error": "On compounds with a large volume per atom in our tests, it missed measured formation enthalpies by 0.06 eV per atom and volumes by 1.7% on average. Its competing phases and elements may have used any of our builds. Put on one zero, their energies agreed within 0.13 meV per atom in nine of ten, but about one magnetic run in fifty ended in another state."}}, "run_times": {"relaxation_and_ground_state": ["The learned potential PET-MAD, first guess at the structure, which DFT may not use (20 atoms): 10 s on 4 vCPUs (AMD EPYC).", "r²SCAN+rVV10 single point, 2 runs (20 atoms): 16 s (24 k-points, spin-polarised) and 17 s (72 k-points) on 16 vCPUs (Intel Xeon).", "r²SCAN+rVV10 single point (20 atoms, 12 k-points): 14 s on 4 vCPUs (Intel Xeon).", "r²SCAN+rVV10 relaxation (20 atoms, 24 k-points, 5 steps): 20 s on 16 vCPUs (Intel Xeon).", "r²SCAN+rVV10 single point with band energies, 3 runs (20 atoms, 24 k-points): from 4 s (bands at 10 k-points) to 14 s (bands at 53 k-points) on 16 vCPUs, summing to 26 s.", "r²SCAN+rVV10+SOC single point with band energies (20 atoms, 12 k-points, bands at 13 k-points): 21 s on 16 vCPUs (Intel Xeon).", "Together these used 28 vCPU-minutes."]}}